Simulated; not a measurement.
{"formula": "NaBO2", "space_group": "R-3c", "property": "relaxed structure and ground state", "method": {"name": "r²SCAN", "program": "dft", "in_general": "The crystal is relaxed with density functional theory in a plane-wave PAW code, using r²SCAN, a meta-GGA functional, with spin. DFT starts from a learned potential's guess (PET-MAD or PET-OMat) where that lies near the starting structure, and from the starting structure too where the guess goes far. A few collinear magnetic orders are tried wherever a moment survives, and the relaxation keeps the starting symmetry unless such an order lowers it. All this is at 0 K, for perfectly ordered crystals, without zero-point energy, spin–orbit coupling, a Hubbard U or long-range dispersion forces."}, "structure": {"cell": {"a": 11.861, "c": 6.346}, "sites": [["Na", "18e", 0.4376, 0, 0.25], ["B", "18e", 0.1213, 0, 0.25], ["O", "18e", 0.2315, 0, 0.25], ["O", "18e", 0.8834, 0, 0.25]], "relaxed_in": "r²SCAN", "starting_structure": "a calculated one from the Materials Project", "before_relaxation": {"space_group": "R-3c", "cell": {"a": 11.839, "c": 6.311}, "sites": [["Na", "18e", 0.4368, 0, 0.25], ["B", "18e", 0.1218, 0, 0.25], ["O", "18e", 0.2323, 0, 0.25], ["O", "18e", 0.8832, 0, 0.25]]}}, "values": {"volume_Å3_per_atom": 10.74, "density_g_per_cm3": 2.54, "formation_energy_eV_per_atom": -2.435, "cohesive_energy_eV_per_atom": 5.67, "band_gap_eV": 4.91, "least_direct_gap_eV": 4.91, "magnetic_order": "none"}, "notes_on_the_results": {"notes": ["Relaxed NaBO₂: space group R-3c, 24 atoms in the primitive cell, 10.74 Å³ per atom, 2.54 g/cm³", "Neighbours: Na has 7 O (3 at 2.44, 2 at 2.47 and 2 at 2.58 Å). B has 3 O (1 at 1.31 and 2 at 1.41 Å). O1 has 1 B at 1.31 Å and 5 Na (3 at 2.44 and 2 at 2.58 Å). O2 has 2 B at 1.41 Å (124° apart) and 2 Na at 2.47 Å. The shortest Na–B distance is 2.83 Å and Na–Na 3.01 Å.", "Formation energy: −2.435 eV per atom, from bcc Na (space group Im-3m), α-rhombohedral B (space group R-3m) and O₂ molecules.", "Cohesive energy: 5.67 eV per atom, from free atoms. The elements' own are Na 1.08, B 6.19, O 2.84.", "Magnetism: no moments survive from a start with parallel spins.", "Band gap (r²SCAN): 4.91 eV, direct, at Γ."]}, "run_times": {"this_calculation": ["The learned potential PET-MAD, first guess at the structure, which DFT may not use (24 atoms): 12 s on 4 vCPUs (Intel Xeon).", "r²SCAN single point, 2 runs (24 atoms): 16 s (54 k-points, spin-polarised) and 33 s (175 k-points) on 4 vCPUs.", "r²SCAN relaxation (24 atoms, 54 k-points, 5 steps): 8 s on 4 vCPUs (AMD EPYC 9R45).", "r²SCAN single point with band energies, 2 runs (24 atoms, 54 k-points): 6 s (bands at 3 k-points) and 18 s (bands at 48 k-points) on 4 vCPUs.", "Together these used 6.2 vCPU-minutes."]}}